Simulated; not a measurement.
{"formula": "Sb4Se3S3", "space_group": "Pmc2_1", "property": "surface energy and band edges", "of": {"face": "(0 1 1)", "terminations": ["S, with S at 1.32 Å beneath it as cut", "S, with Se at 1.24 Å beneath it as cut"]}, "method": {"name": "r²SCAN+rVV10 on a slab, with HSE06 for the band edges that are marked so", "program": "dft", "known_error": "In our tests on ten faces, ionisation energies were on average 0.4 eV off in HSE06 and 0.8 in r²SCAN, and up to 1.1 and 1.7 too low (MgO), and seven faces' affinities 0.3 and 0.4 eV off on average, and up to 0.9 and 1.2; the surface energy is untested."}, "notes": ["Layers, chains or molecules can stay where the learned potential left them, with forces under the limit, so the outer atoms' moves are unsure.", "The cut isn't flat, but goes round some atoms.", "The cut breaks only long contacts, 6.3 Sb–S (3.09 to 3.12 Å) per nm², for the two new faces together.", "The slab's two sides differ, so its energy and stress are their means, and any pair of numbers is in the order of the terminations.", "The slab is bare and stoichiometric. A learned potential (PET-OMat) chose its cut and starting positions, from which r²SCAN+rVV10 relaxed it, with its middle held. A reconstruction may have been missed.", "The values leave out spin–orbit coupling.", "The remaining notes are on the crystal's structure and ground state.", "Without spin–orbit coupling, a narrow gap in r²SCAN+rVV10 of a compound of Sb, Te, Hg or Tl can be too wide as well as too narrow."], "values": {"mean_surface_energy_J_per_m2": 0.3, "ionisation_energy_eV": [6.02, 5.89], "electron_affinity_eV": [4.86, 4.73], "ionisation_energy_hse06_eV": [6.23, 6.09], "electron_affinity_hse06_eV": [4.74, 4.6], "mean_tensile_surface_stress_averaged_over_directions_N_per_m": 0.2, "outer_atoms_move_out_from_slab_middle_A": [{"S": -0.03}, {"S": -0.15}]}, "structure": {"cell": {"a": 3.913, "b": 11.407, "c": 11.611}, "sites": [["Sb", "2a", 0, 0.0885, 0], ["Sb", "2a", 0, 0.2937, 0.3222], ["Sb", "2b", 0.5, 0.2098, 0.6225], ["Sb", "2b", 0.5, 0.4212, 0.9395], ["Se", "2a", 0, 0.049, 0.6869], ["Se", "2a", 0, 0.3815, 0.5285], ["Se", "2b", 0.5, 0.1233, 0.4152], ["S", "2a", 0, 0.3099, 0.8472], ["S", "2b", 0.5, 0.1968, 0.0932], ["S", "2b", 0.5, 0.4454, 0.2651]], "relaxed_in": "r²SCAN+rVV10", "starting_structure": "a calculated one from the Materials Project", "slab": {"atoms": 60, "thickness_A": 24.4, "surface_cell": {"a": 3.91, "b": 16.28, "gamma": 90.0}}}, "ground_state": {"method": "r²SCAN+rVV10", "program": "dft", "energy_above_hull_meV_per_atom": 7, "magnetic_order": "none"}, "run_times": {"this_property": ["The learned potential PET-OMat, first guess at the structure, which DFT may not use (20 atoms): 10 s on 4 vCPUs (Intel Xeon).", "The learned potential PET-OMat, screening and relaxations of candidate slabs, 3 runs (at most 128 atoms): from 49 s (1 face) to 5.0 min (14 faces) on 16 vCPUs, summing to 7.5 min.", "r²SCAN+rVV10 single point, 10 runs: from 18 s (20 atoms, 72 k-points) to 88 s (60 atoms, 16 k-points, cell with vacuum) on 16 vCPUs (AMD EPYC), summing to 6.8 min.", "r²SCAN+rVV10 single point, 8 runs (20 atoms): from 28 s (8 k-points, cell with vacuum) to 67 s (12 k-points, cell with vacuum) on 4 vCPUs, summing to 5.5 min.", "r²SCAN+rVV10 single point (20 atoms, 36 k-points): 3 s on one H100 GPU.", "r²SCAN+rVV10 relaxation in a fixed cell, 2 runs (20 atoms, 10 k-points, cell with vacuum): 93 s (6 steps) and 13 min (11 steps) on 4 vCPUs.", "r²SCAN+rVV10 relaxation in a fixed cell, 6 runs (cell with vacuum): from 31 s (20 atoms, 10 k-points, 6 steps) to 2.0 min (60 atoms, 12 k-points, 6 steps) on 16 vCPUs (AMD EPYC), summing to 6.9 min.", "r²SCAN+rVV10 single point with band energies, 4 runs (bands at 21 k-points, cell with vacuum): from 82 s (40 atoms, 12 k-points) to 2.9 min (60 atoms, 16 k-points) on 16 vCPUs (AMD EPYC), summing to 7.3 min.", "r²SCAN+rVV10 single point with band energies, 2 runs (20 atoms, bands at 1 k-point): 19 s (12 k-points) and 27 s (32 k-points) on 4 vCPUs (AMD EPYC).", "HSE06 single point with band energies (20 atoms, 32 k-points, bands at 2 k-points): 66 s on 32 vCPUs (Intel Xeon).", "HSE06 single point, 4 runs (cell with vacuum): from 6.2 min (20 atoms, 10 k-points) to 17 min (40 atoms, 5 k-points) on 16 vCPUs (AMD EPYC), summing to 42 min.", "Together these used 21 vCPU-hours and 3 s of an H100.", "These runs were for 4 cuts of its faces together."]}}